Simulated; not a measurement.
{"formula": "LiGdP4O12", "space_group": "C2/c", "property": "electric field gradients and quadrupole couplings", "method": {"name": "r²SCAN", "program": "dft", "known_error": "In our tests on 74 crystals, none a known magnet or with a U, 83 quadrupole couplings lay typically 10% from the measured ones, but small ones can be far off, and in four salts with nearly degenerate d orbitals Fe's Mössbauer splittings were mostly 1.6 to 3 times too large."}, "notes": ["The gradients are for atoms at rest. Vzz is the tensor's principal value of largest size. A coupling is the size of eQVzz/h, for the isotope's tabulated quadrupole moment Q (Stone, IAEA, INDC(NDS)-0833, 2021). A site's number counts its element's sites in the structure's order.", "Spin–orbit coupling is left out, which can move the gradients at and beside Gd. In our tests it moved some heavy elements' by next to nothing, and Bi's in Bi₂Se₃ by over half.", "The gradient at Gd is less sure than the known error says: in our tests on three metals, Gd's was 0.4 to 1.6 times the measured one.", "The gradients are those of the magnetic state, whose order, uneven filling of the orbitals or slight distortion can give a site a gradient or an asymmetry that the structure's symmetry forbids. Where it makes a site's atoms differ, the largest is given. An NQR line leaves out the hyperfine field of that order, which would split it.", "The remaining notes are on the crystal's structure and ground state.", "The gap in r²SCAN is typically 20 to 30% too narrow, by our tests.", "r²SCAN can choose the wrong magnetic order, or give one to a crystal that really has none."], "caution": "Some of these results are doubtful; see the notes after them.", "structure": {"cell": {"a": 16.359, "b": 7.04, "c": 9.668, "beta": 126.28}, "sites": [["Li", "4e", 0, 0.2048, 0.25], ["Gd", "4e", 0, 0.7018, 0.25], ["P", "8f", 0.1377, 0.0549, 0.614], ["P", "8f", 0.1471, 0.3464, 0.1973], ["O", "8f", 0.0649, 0.0049, 0.4277], ["O", "8f", 0.0716, 0.41, 0.2269], ["O", "8f", 0.1136, 0.2187, 0.6815], ["O", "8f", 0.1289, 0.3846, 0.03], ["O", "8f", 0.1579, 0.1219, 0.233], ["O", "8f", 0.2445, 0.082, 0.6456]], "relaxed_in": "r²SCAN", "starting_structure": "a calculated one from the Materials Project"}, "values": {"sites": {"Li": {"Vzz_1e21_V_per_m2": -0.152, "asymmetry": 0.32, "Vzz_axis": "along b", "isotope": "7Li", "quadrupole_coupling_size_MHz": 0.147, "highest_NQR_line_MHz": 0.075}, "Gd": {"Vzz_1e21_V_per_m2": -6.32, "asymmetry": 0.82, "isotope": "155Gd", "quadrupole_coupling_size_MHz": 194, "highest_NQR_line_MHz": 107}, "P1": {"Vzz_1e21_V_per_m2": -6.85, "asymmetry": 0.64}, "P2": {"Vzz_1e21_V_per_m2": -7.15, "asymmetry": 0.62}, "O1": {"Vzz_1e21_V_per_m2": 8.76, "asymmetry": 0.29, "isotope": "17O", "quadrupole_coupling_size_MHz": 5.42, "highest_NQR_line_MHz": 1.6}, "O2": {"Vzz_1e21_V_per_m2": 8.65, "asymmetry": 0.17, "isotope": "17O", "quadrupole_coupling_size_MHz": 5.36, "highest_NQR_line_MHz": 1.6}, "O3": {"Vzz_1e21_V_per_m2": 8.63, "asymmetry": 0.06, "isotope": "17O", "quadrupole_coupling_size_MHz": 5.34, "highest_NQR_line_MHz": 1.6}, "O4": {"Vzz_1e21_V_per_m2": 8.16, "asymmetry": 0.24, "isotope": "17O", "quadrupole_coupling_size_MHz": 5.05, "highest_NQR_line_MHz": 1.5}, "O5": {"Vzz_1e21_V_per_m2": 13.2, "asymmetry": 0.35, "isotope": "17O", "quadrupole_coupling_size_MHz": 8.19, "highest_NQR_line_MHz": 2.4}, "O6": {"Vzz_1e21_V_per_m2": 13.7, "asymmetry": 0.33, "isotope": "17O", "quadrupole_coupling_size_MHz": 8.48, "highest_NQR_line_MHz": 2.49}}}, "ground_state": {"method": "r²SCAN", "program": "dft", "energy_above_hull_meV_per_atom": 0, "magnetic_order": "ferromagnetic", "kind_of_order_is_decided_in_this_method": false}, "notes_on_the_results": {"notes": ["Where the asymmetry is near 1, Vzz's sign and axis say little.", "The remaining notes are on the crystal's structure and ground state.", "The magnetic order is undecided, since the lowest states are too close to rank with confidence."]}, "run_times": {"this_property": ["r²SCAN single point with electric field gradients (36 atoms, 96 k-points, spin-polarised): 50 s on 16 vCPUs (AMD EPYC)."]}}